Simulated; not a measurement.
{"formula": "CaFeSi2O6", "space_group": "C2/c", "property": "a calculation that gave no result", "of": "the electronic and static permittivities, Born charges and optical vibrations at Γ", "method": {"name": "the dielectric response, starting from the crystal as relaxed in r²SCAN+D4", "program": "our DFT code", "in_general": "Perturbation theory gives the electronic permittivity and, except in most magnets, the Born charges. Where it can't take the ground state's functional, another stands in. Harmonic vibrations give the ions' part. Against measurements, r²SCAN's electronic permittivity was typically 5% off (HSE06's 2%), at worst 31% high or 66% low, and the top frequency 3%. Across 120 crystals, r²SCAN's static permittivity was typically 4% off below 20, and 21% above. Our DFT code gives the electrons' response and force constants. A repeat uses VASP. Our own scripts take slopes where runs give only forces or Berry phases, impose symmetry and sum rules, find the modes, and apply Gonze and Lee's formulas."}, "notes": ["Its times may leave out other runs that it had begun."], "structure": {"cell": {"a": 9.825, "b": 8.956, "c": 5.219, "beta": 104.28}, "sites": [["Ca", "4e", 0, 0.1992, 0.25], ["Fe", "4e", 0, 0.5892, 0.25], ["Si", "8f", 0.2115, 0.0936, 0.7676], ["O", "8f", 0.1202, 0.408, 0.1541], ["O", "8f", 0.1358, 0.2482, 0.6754], ["O", "8f", 0.1491, 0.0213, 0.0099]], "relaxed_in": "r²SCAN+D4", "starting_structure": "a measured one from the Crystallography Open Database"}, "notes_on_the_results": {"notes": ["The electrons settled in another state."]}, "run_times": {"this_calculation": ["Our DFT code, r²SCAN+D4 single point with Berry-phase polarisation (40 atoms, 120 k-points, spin-polarised): 13 min on 16 vCPUs (Intel Xeon)."]}}